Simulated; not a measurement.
{"material": "amorphous SiO₂/largely crystalline HfO₂ with an oxide layer of 50% Al and 50% Ta, at 10.9×10¹⁴ cations/cm²", "family": "thinner and thicker dipole layers between amorphous silica and largely crystalline hafnia", "design": {"dopant": "Ta", "codopant": "Al", "share": 50, "cations": 12}, "added_cations_1e14_per_cm2": {"Al": 5.44, "Ta": 5.44}, "method": "Learned potentials made this structure. NEP89 quenched the two films, and PET-MAD relaxed them, and then, with every mass set to 25 u, melted the middle of the stack at 5000 K, held it at 3200 K for 4.5 ps, cooled it to 1400 K in 9 ps and then to 100 K, and relaxed it. r²SCAN at 500 eV (PAW, Γ point, dipole correction) then relaxed it for up to 12 steps, towards 0.12 eV/Å. Atoms tagged 0 stayed where the potentials put them, and those tagged 2 moved as one body. The undoped stacks' and crystalline oxides' values were calculated beforehand in the DFT code, with the same PAW files. A threshold shift is the vacuum step of a blank, which is the same stack with a layer of HfO₂, less this stack's. The blank's layer has as many cations as this one. What HSE06 adds to the blank is taken from a blank with eight. No cell was tested for whether bonds still join the silica to the hafnia.", "check_against_measurements": "At this dose the method failed its check. With La, Al and Y, mean shifts from the blank were 0.37 V off, where predicting no shift gives 0.29, though the three came out in the measured order. From the stack with no layer, which wasn't the check's zero, they were 0.20 V off. The measured values were interpolated or scaled from other doses, and the other elements and quantities are unchecked at this one. Measured with Al alone, in other stacks: +40 mV for each 10¹⁴/cm² (Suarez-Segovia et al., IEEE Electron Device Letters), and +0.12 V for 0.56 nm of its oxide (Zheng et al., IEEE Transactions on Electron Devices, 2022). Measured with Ta alone, in other stacks: about +0.1 V from a cap of unknown dose (Sato et al., VLSI Symposium 2008).", "limits": "There is no silicon channel, gate metal or fixed charge, and the layer was put at the interface by hand. The potentials have no explicit long-range electrostatics. PET-MAD's energies favour large dipoles more than r²SCAN's do, so it probably exaggerates differences between layers. The slab's free faces can set its gap. The melt's height is fixed by an assumed volume for each oxide, which the added thickness mostly repeats.", "note": "This is one small glass. Its step scatters from glass to glass by 0.6 to 1.2 V, depending on the layer, so only the mean of many is a prediction. A state's shares are as the DFT code divides it among the atoms, and another division would give other shares.", "zero_of_the_shifts": "The blank only adds HfO₂ to HfO₂, which should shift nothing, yet its vacuum step lies 0.41 ± 0.05 V from that of the stack with no layer, for an unknown cause. So the zero of these shifts is unsure by about that much, and those from the blank were mostly more negative than the measured ones.", "threshold_shift_of_all_cells_V": {"mean": 0.024, "standard_error": 0.073, "cells": 128, "mean_from_the_stack_with_no_layer": 0.434}, "r2SCAN": {"vacuum_step_hafnia_less_silica_eV": -1.166, "slab_gap_eV": 3.925, "highest_filled_state_shares": {"O": 0.95, "Si": 0.0, "Hf": 0.03, "Al": 0.01, "Ta": 0.01}, "lowest_empty_state_shares": {"O": 0.34, "Si": 0.01, "Hf": 0.02, "Al": 0.01, "Ta": 0.62}, "threshold_shift_V": -0.071, "largest_force_left_eV_per_angstrom": 0.117, "dopants": {"Al": {"effective_coordination_number": 4.28, "oxygen_bond_angstrom": 1.805, "share_of_its_oxygens_on_Si": 0.2, "share_of_its_oxygens_on_Hf": 0.45}, "Ta": {"effective_coordination_number": 4.76, "oxygen_bond_angstrom": 1.926, "share_of_its_oxygens_on_Si": 0.16, "share_of_its_oxygens_on_Hf": 0.32}}, "Si_O_Si_bridges": 44, "oxygens_on_one_Si": 8, "O_O_bonds": 0}, "structure_from_the_learned_potentials": {"cell_angstrom": [10.5, 10.5, 31.0], "elements": "O Si O O Si Si O O O O O Si O Si O Si O O Si O O O O Si Si O Si O Si O Si O O O Si Si O O Si O O O Si O Si O Si Si Si O O O Si Si O O O Si O O O O O O O Si O O O O O O O O O Hf Hf O O O O O O O O Hf O O O O O O O Hf O O O O O O Hf Hf O O O O Hf O Hf Hf O O O Hf Hf O O O O Hf O O O Hf O Hf O O O Hf Hf Hf O Hf O Hf O Hf Hf Hf Hf O O Hf O O O Al O Ta O O O O O O O Al Ta O Al Al O O Ta O O O O Al O Ta O O Ta O O Al Ta O", "tags": "100000110010011000101101101111001010101110010001001100001110001000001010212211122222122112221212211112211111122111121221112122222222221111221111111111111111111111111111111111111111", "positions_angstrom": [[8.345, 9.436, 9.96], [5.124, 1.172, 6.518], [5.323, 3.706, 8.856], [8.865, 1.651, 6.221], [7.66, 2.62, 6.74], [10.136, 1.412, 7.191], [6.46, 1.823, 14.79], [3.872, 0.404, 10.582], [8.237, 4.099, 6.487], [4.528, 6.225, 8.862], [0.171, 8.369, 12.576], [8.641, 9.618, 8.348], [7.549, 8.554, 5.496], [6.032, 6.853, 18.288], [3.661, 2.586, 11.918], [0.167, 6.698, 8.882], [8.772, 8.165, 7.646], [3.753, 8.69, 9.323], [2.891, 9.995, 9.724], [9.89, 0.076, 8.069], [10.095, 4.204, 10.534], [2.267, 9.821, 13.372], [0.75, 8.021, 8.086], [9.849, 7.182, 11.869], [1.094, 9.673, 12.264], [2.434, 0.303, 8.381], [7.362, 8.558, 10.946], [8.258, 7.42, 11.702], [2.521, 3.423, 11.168], [3.235, 4.449, 10.191], [5.025, 7.752, 8.906], [9.002, 6.321, 5.677], [5.982, 1.876, 10.615], [10.246, 2.674, 8.219], [9.567, 1.573, 12.226], [6.013, 2.256, 9.053], [0.145, 0.453, 12.541], [3.163, 4.462, 7.458], [10.441, 2.767, 9.829], [1.641, 4.266, 12.233], [6.762, 9.282, 12.309], [3.552, 1.296, 6.137], [1.809, 5.321, 7.156], [2.378, 8.032, 15.617], [9.44, 5.14, 6.706], [1.423, 5.681, 8.709], [2.34, 0.419, 6.772], [0.034, 4.364, 12.114], [8.935, 7.883, 6.037], [7.305, 10.165, 7.623], [1.644, 9.635, 10.729], [9.95, 3.037, 12.877], [4.047, 4.688, 8.85], [1.264, 8.144, 6.536], [5.156, 1.198, 8.156], [0.493, 4.634, 6.436], [6.201, 7.957, 10.011], [4.688, 1.388, 11.53], [9.45, 1.719, 10.615], [9.471, 5.82, 8.183], [0.996, 1.225, 6.366], [10.416, 8.448, 5.633], [10.024, 5.78, 12.669], [2.024, 6.709, 6.29], [6.22, 2.295, 6.028], [6.49, 9.203, 6.575], [7.465, 2.416, 8.344], [5.609, 8.139, 7.43], [10.429, 7.092, 10.381], [2.268, 9.375, 6.249], [1.485, 2.472, 10.3], [5.518, 10.246, 5.84], [4.438, 5.082, 25.454], [3.011, 5.184, 21.587], [6.923, 10.33, 23.686], [8.398, 3.331, 25.073], [1.665, 5.149, 20.144], [5.545, 8.736, 21.867], [8.268, 8.168, 21.306], [1.673, 3.328, 23.688], [4.44, 8.58, 25.451], [6.92, 3.332, 23.691], [9.645, 3.339, 23.486], [4.441, 1.581, 25.451], [7.348, 7.592, 17.716], [5.808, 5.082, 23.981], [4.398, 10.333, 23.494], [3.462, 4.296, 19.216], [8.523, 2.677, 19.353], [1.673, 6.828, 23.69], [1.998, 1.576, 25.501], [9.693, 1.583, 25.44], [8.259, 1.626, 21.66], [0.559, 5.078, 23.973], [6.244, 5.264, 18.48], [7.252, 8.582, 25.502], [1.997, 5.075, 25.503], [0.289, 1.444, 21.615], [5.74, 7.487, 19.775], [5.543, 1.615, 21.861], [1.46, 1.359, 19.777], [0.562, 8.577, 23.97], [4.394, 6.833, 23.495], [8.402, 4.936, 21.134], [0.236, 8.6, 21.896], [3.032, 1.903, 21.165], [6.93, 1.572, 20.143], [4.756, 6.929, 17.316], [9.418, 6.546, 21.445], [0.563, 1.577, 23.97], [7.253, 1.58, 25.501], [2.982, 1.538, 18.266], [7.624, 10.18, 20.172], [9.333, 10.248, 21.38], [4.346, 3.489, 21.387], [1.998, 8.579, 25.501], [0.021, 10.027, 19.773], [6.922, 6.83, 23.691], [1.675, 10.328, 23.684], [9.825, 3.012, 17.479], [7.007, 6.947, 15.088], [5.604, 3.119, 19.83], [9.691, 5.083, 25.447], [9.493, 3.254, 21.171], [9.693, 8.579, 25.442], [8.399, 6.829, 25.074], [4.393, 3.336, 23.496], [9.645, 6.832, 23.485], [7.251, 5.08, 25.504], [3.143, 3.327, 25.08], [8.399, 10.329, 25.071], [5.81, 1.58, 23.979], [9.648, 10.331, 23.485], [3.145, 10.327, 25.077], [3.044, 8.461, 21.657], [2.984, 7.811, 17.456], [0.285, 1.276, 18.096], [4.286, 6.872, 21.364], [3.145, 6.827, 25.08], [5.811, 8.581, 23.979], [4.037, 10.5, 21.389], [5.489, 5.189, 21.857], [0.395, 4.952, 21.842], [1.459, 8.479, 20.287], [5.162, 0.195, 19.734], [3.828, 3.535, 16.542], [4.636, 9.014, 14.586], [2.512, 2.311, 16.726], [2.549, 10.179, 20.024], [4.969, 3.858, 18.135], [2.845, 6.953, 19.535], [1.099, 3.309, 16.722], [1.252, 10.488, 16.017], [8.615, 10.479, 17.681], [3.627, 1.242, 15.58], [5.255, 6.833, 12.787], [0.301, 6.677, 19.966], [5.143, 2.357, 15.821], [7.593, 9.267, 16.673], [6.103, 4.07, 16.241], [4.586, 0.432, 18.036], [8.095, 2.498, 14.547], [8.2, 1.327, 13.094], [8.881, 4.863, 16.943], [6.016, 8.027, 13.789], [0.619, 3.433, 19.711], [5.19, 0.741, 12.862], [9.04, 2.188, 15.928], [7.958, 4.241, 14.289], [6.765, 8.714, 20.604], [1.165, 8.53, 18.153], [2.91, 9.819, 15.166], [6.034, 10.004, 17.301], [7.261, 9.676, 14.795], [0.012, 9.901, 17.38], [3.576, 9.629, 17.239], [9.546, 8.735, 16.286], [6.698, 0.41, 13.618], [7.511, 5.202, 15.766], [5.526, 1.989, 17.591]]}, "structure_after_r2SCAN": {"cell_angstrom": [10.5, 10.5, 31.0], "elements": "O Si O O Si Si O O O O O Si O Si O Si O O Si O O O O Si Si O Si O Si O Si O O O Si Si O O Si O O O Si O Si O Si Si Si O O O Si Si O O O Si O O O O O O O Si O O O O O O O O O Hf Hf O O O O O O O O Hf O O O O O O O Hf O O O O O O Hf Hf O O O O Hf O Hf Hf O O O Hf Hf O O O O Hf O O O Hf O Hf O O O Hf Hf Hf O Hf O Hf O Hf Hf Hf Hf O O Hf O O O Al O Ta O O O O O O O Al Ta O Al Al O O Ta O O O O Al O Ta O O Ta O O Al Ta O", "tags": "100000110010011000101101101111001010101110010001001100001110001000001010212211122222122112221212211112211111122111121221112122222222221111221111111111111111111111111111111111111111", "positions_angstrom": [[8.374, 9.424, 9.955], [5.124, 1.172, 6.518], [5.323, 3.706, 8.856], [8.865, 1.651, 6.221], [7.66, 2.62, 6.74], [10.136, 1.412, 7.191], [6.501, 1.8, 14.685], [3.842, 0.42, 10.569], [8.237, 4.099, 6.487], [4.528, 6.225, 8.862], [0.175, 8.359, 12.561], [8.641, 9.618, 8.348], [7.549, 8.554, 5.496], [6.065, 6.786, 18.134], [3.676, 2.592, 11.915], [0.167, 6.698, 8.882], [8.772, 8.165, 7.646], [3.753, 8.69, 9.323], [2.882, 9.988, 9.715], [9.89, 0.076, 8.069], [10.11, 4.196, 10.524], [2.314, 9.794, 13.268], [0.75, 8.021, 8.086], [9.843, 7.173, 11.869], [1.095, 9.655, 12.219], [2.434, 0.303, 8.381], [7.374, 8.55, 10.909], [8.249, 7.426, 11.721], [2.531, 3.423, 11.168], [3.228, 4.456, 10.188], [5.025, 7.752, 8.906], [9.002, 6.321, 5.677], [5.981, 1.858, 10.61], [10.246, 2.674, 8.219], [9.583, 1.55, 12.177], [6.013, 2.256, 9.053], [0.16, 0.439, 12.517], [3.163, 4.462, 7.458], [10.463, 2.764, 9.82], [1.646, 4.256, 12.236], [6.75, 9.309, 12.222], [3.552, 1.296, 6.137], [1.809, 5.321, 7.156], [2.449, 7.948, 15.461], [9.44, 5.14, 6.706], [1.423, 5.681, 8.709], [2.34, 0.419, 6.772], [0.04, 4.352, 12.107], [8.935, 7.883, 6.037], [7.305, 10.165, 7.623], [1.618, 9.611, 10.681], [9.956, 3.01, 12.842], [4.047, 4.688, 8.85], [1.264, 8.144, 6.536], [5.156, 1.198, 8.156], [0.493, 4.634, 6.436], [6.229, 7.934, 9.974], [4.682, 1.379, 11.518], [9.476, 1.699, 10.571], [9.471, 5.82, 8.183], [0.996, 1.225, 6.366], [10.416, 8.448, 5.633], [10.026, 5.769, 12.656], [2.024, 6.709, 6.29], [6.22, 2.295, 6.028], [6.49, 9.203, 6.575], [7.465, 2.416, 8.344], [5.609, 8.139, 7.43], [10.4, 7.079, 10.376], [2.268, 9.375, 6.249], [1.504, 2.472, 10.293], [5.518, 10.246, 5.84], [4.464, 5.013, 25.267], [3.025, 5.106, 21.432], [6.948, 10.262, 23.499], [8.423, 3.262, 24.886], [1.695, 5.076, 19.983], [5.573, 8.68, 21.683], [8.277, 8.068, 21.101], [1.698, 3.259, 23.5], [4.466, 8.511, 25.264], [6.945, 3.263, 23.504], [9.67, 3.27, 23.299], [4.466, 1.512, 25.264], [7.383, 7.536, 17.588], [5.833, 5.013, 23.794], [4.423, 10.264, 23.307], [3.524, 4.242, 19.076], [8.582, 2.584, 19.176], [1.698, 6.758, 23.503], [2.024, 1.507, 25.314], [9.718, 1.514, 25.252], [8.29, 1.562, 21.489], [0.585, 5.009, 23.786], [6.336, 5.206, 18.322], [7.278, 8.513, 25.315], [2.023, 5.006, 25.316], [0.315, 1.356, 21.424], [5.731, 7.43, 19.6], [5.575, 1.539, 21.675], [1.507, 1.306, 19.619], [0.588, 8.508, 23.783], [4.42, 6.764, 23.308], [8.425, 4.849, 20.955], [0.25, 8.54, 21.71], [3.065, 1.843, 20.993], [6.969, 1.495, 19.972], [4.797, 6.826, 17.149], [9.432, 6.46, 21.259], [0.588, 1.508, 23.782], [7.279, 1.511, 25.314], [3.042, 1.484, 18.122], [7.654, 10.101, 20.004], [9.364, 10.167, 21.193], [4.382, 3.422, 21.206], [2.024, 8.51, 25.314], [0.025, 9.928, 19.566], [6.947, 6.762, 23.504], [1.701, 10.259, 23.497], [9.871, 2.937, 17.325], [7.078, 6.933, 14.986], [5.663, 3.052, 19.667], [9.717, 5.014, 25.26], [9.523, 3.181, 20.997], [9.718, 8.51, 25.255], [8.424, 6.76, 24.887], [4.418, 3.267, 23.309], [9.671, 6.763, 23.298], [7.276, 5.012, 25.317], [3.169, 3.258, 24.893], [8.424, 10.26, 24.884], [5.835, 1.511, 23.792], [9.674, 10.262, 23.298], [3.17, 10.258, 24.89], [3.06, 8.376, 21.489], [3.019, 7.703, 17.298], [0.346, 1.201, 17.93], [4.296, 6.792, 21.184], [3.17, 6.758, 24.893], [5.836, 8.512, 23.792], [4.073, 10.423, 21.21], [5.511, 5.122, 21.656], [0.413, 4.877, 21.66], [1.488, 8.403, 20.116], [5.186, 0.116, 19.556], [3.87, 3.479, 16.412], [4.69, 8.951, 14.477], [2.556, 2.27, 16.597], [2.56, 10.115, 19.884], [5.029, 3.804, 17.989], [2.88, 6.869, 19.374], [1.148, 3.269, 16.586], [1.287, 10.379, 15.888], [8.645, 10.436, 17.507], [3.675, 1.172, 15.486], [5.328, 6.805, 12.659], [0.333, 6.603, 19.801], [5.177, 2.314, 15.692], [7.632, 9.21, 16.524], [6.136, 4.02, 16.108], [4.617, 0.368, 17.864], [8.116, 2.491, 14.43], [8.189, 1.315, 12.979], [8.934, 4.796, 16.831], [6.079, 7.985, 13.677], [0.666, 3.361, 19.539], [5.159, 0.698, 12.841], [9.108, 2.133, 15.76], [7.971, 4.236, 14.202], [6.781, 8.64, 20.42], [1.216, 8.441, 17.99], [2.965, 9.745, 15.054], [6.061, 9.945, 17.124], [7.319, 9.649, 14.659], [0.048, 9.816, 17.254], [3.616, 9.523, 17.13], [9.578, 8.635, 16.176], [6.714, 0.383, 13.517], [7.546, 5.178, 15.696], [5.571, 1.929, 17.449]]}, "run_times": ["melt and quench of 2 cells with the learned potential PET-MAD, 64 runs (180 atoms): 3,320 to 6,117 s each on 4 vCPUs (AMD EPYC, Intel Xeon).", "r²SCAN relaxation, 128 runs (180 atoms): 128 to 906 s each on 16 vCPUs (AMD EPYC, Intel Xeon).", "HSE06 single point, 4 runs (180 atoms): 454 to 671 s each on 16 vCPUs (AMD EPYC)."]}